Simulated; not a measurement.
{"film": "ZrSi2", "face": "ZrSi₂(021)", "precursor": "Zr(CH3O)(MeCp)2(CH3)", "co_reactants": ["SiHCl3", "H2"], "abbreviations": {"MeCpH": "1-methylcyclopentadiene, C6H8", "MeCp": "methylcyclopentadienyl, C6H7"}, "about": "A calculated cycle of thermal atomic layer deposition (ALD), in growth on one face of the film itself, so it says nothing of nucleation on another material. Its values are calculated, and use a measurement only where they say so. The precursor and the process may never have been tried, and volatility wasn't calculated. * marks an adsorbed species, (g) a gas and (s) a solid. Formulas show which atoms are joined, and no multiple bonds.", "caveat": "In rev-vdW-DF2's tests of this slab with Cl, CO and an adatom, a finer k-mesh than the energies' moved an energy of adsorption by up to 0.02 eV (1.3%), a wider cell (where the site was the same) by 0.03 eV (2.3%), and more held layers by 0.10 eV (7.1%), where the percentages are of those energies' mean size. By rev-vdW-DF2's static energies this ending would take up more Si even at the film's Si-poor limit, so a lone fragment here binds to a face that would probably be partly covered.", "series": ["Thermal ALD on ZrSi₂(021) with SiHCl3 and then H2, in which the metal's precursor changes", "Thermal ALD on ZrSi₂(021) from Zr(CH3O)(MeCp)2(CH3), in which the co-reactant changes", "Thermal ALD from Zr(CH3O)(MeCp)2(CH3) and SiHCl3 and then H2, in which the film or its face changes"], "conditions": "Zr(CH3O)(MeCp)2(CH3) at 10 Pa for 2 s, then SiHCl3 at 100 Pa for 10 s, then H2 at 100 Pa for 10 s, each followed by 5 s in vacuum.", "method": {"slab": "The slab was cut from the crystal at rev-vdW-DF2's lattice (a = 3.698, b = 14.789, c = 3.674 Å), and is 8.9 Å thick, with its lowest 56% of atoms held and Si outermost. In rev-vdW-DF2 it had the lowest surface energy, by only 2.8%, of 36 endings of 9 low-index faces that aren't polar, each in its smallest cell, at chemical potentials midway between those of the film's equilibria with its two neighbouring solids.", "dft": "Plane-wave PAW DFT in our DFT code. Each adsorbed fragment and each step was calculated alone on a slab about 11 to 14 Å wide. Learned potentials proposed poses and paths, and rev-vdW-DF2 gave the structures and the adsorbates' harmonic vibrations. r²SCAN+rVV10, optB88-vdW and RPBE are single points on those. optB88-vdW is close kin to rev-vdW-DF2, so their agreement shows little. RPBE has no dispersion, and can leave a molecule unbound on those structures, which acts as a false barrier to its landing, so its kinetics means little for bulky precursors.", "network": "The steps were listed by rule: the loss of each ligand, the scissions of small fragments, chosen transfers of H and of ligands, and the ways to volatile products. A step outside that list may be faster. A metal complex or silane that any of our cycles doses is taken only in the pose in which it lands, even where a step makes it on the face. Some have a form that is lower by 0.2 to about 2 eV, so such a step can be far too slow. A larger ligand breaks down only by the one or two routes that a rough search with the learned potential PET-MAD found easiest, and takes H in one order. That choice matters: for one Ru precursor, adding other cycles' carbon fragments cut the growth 7 to 600 times, and the precursor's own deposition thousands of times.", "rates": "Harmonic transition-state theory, on the adsorbates' own modes less a saddle's lowest, with those under 50 cm⁻¹ raised to that, and ideal gases with their full entropy. There's no tunnelling, and equivalent paths count once. Diffusion and a molecule's landing in its adsorbed state are assumed to have no barrier. An atom joins or leaves a solid, with no barrier, as a bare adatom. On a flat face a lone one usually lies well above the solid, so the last ligand may leave more easily at a real step or island. A metal atom can also do so with one of the face's O, as at a kink, and in a further run with one halogen. Either can give etching, which may or may not be real. Where DFT's layers of a compound film's own elements, or of Al or Zn, gather into islands, atoms also pass straight between those and the solids, which can speed etching as well as growth, though a step's values are a lone adatom's. Other atoms first have to leave theirs.", "simulation": "Our own mean-field rate equations, with 15 sites a nm² and nothing fitted to measurements, ran from the clean face for up to 100 cycles. Residues can go on building up for thousands, so even a growth that isn't marked as still changing may later fall, or stop. By-products never return, one with a metal, Si or B but no C or H leaves no faster than its vapour pressure in that functional allows (where it isn't also a reactant, and the calculated solids and 100 Pa of O2 can make it up; RPBE's is often many powers of ten above the others', and can give false etching), and the face keeps its structure. In a cycle, residues stay on top and block the face, and a solid that their chemical potentials favour is only noted. The precursor was also run by itself, on the steps that all its cycles on this face share, and once more with its metal's carbides, nitrides, oxides and phosphides free to grow and one atomic layer of the film within reach. Any carbon of its own can also become graphite, with no barrier, in a third such run, and in no other. In those three its own O, and its N except on a nitride, are crowded as its other fragments are. No other solid has a surface of its own, so the model can miss the growth of an oxide that ends a real window. The cycles ended sooner only where they repeated exactly, or were very slow to integrate. Any others are marked as still changing if their deposit varied by over 5% plus 0.005 atoms a nm² in the last 30, unless they swing. A swing's mean can depend on the time steps. The metal and each calculated compound of the film's two elements can grow, with no barrier to nucleation or to mixing, though a bare metal atom reaches a compound only through its pure solid, and one atomic layer of the earlier film can react in each cycle, or in the whole of a reactant's run by itself. Many windows rest on that depth. Si or B that nothing takes up stays adsorbed, so its dose limits itself by assumption. Bare foreign adatoms that are under 1e-20 a site name no solid, unless the face also holds islands of them, or bare carbon chains.", "crowding": "A fragment's binding weakens as in DFT's layers of it, or of one with the same two or more atoms other than H, and steeply beyond the densest, which a small cell can make too sharp for a large ligand. Any other, and NH3, is raised by the layer's spreading pressure times its van der Waals footprint, and if it's volatile by at most its binding. Any attraction in DFT's layers is left out, unless single atoms gather into islands. A gas with a calculated vapour pressure counts as volatile above 1e-4 Pa, a sharp switch that can itself start or stop the growth. Only this cycle's own layers lend their curves, so another cycle on this face may crowd the same fragment differently. A molecule that may lie on top of the layer takes almost no room, so one that evaporates slowly can pile up past a layer. A metal complex's saddle is raised as its reactants are, and any other by the mean of its two sides. There are no hydrogen bonds between unlike species, so NH3 and H2O are hindered too much. In 5678 of our rev-vdW-DF2 calculations of a fragment or a saddle in a layer of another, made after this rule was chosen, the mean rise was 0.52 eV, and 0.80 eV by this rule, whose mean error was 0.50 eV (77% of the rises' mean size). 40% of those layers were of O, CO, Cl or F, and 75% on pure metals. A full layer can jam, since a step's products need their whole size in it, which can give a false lack of growth. Growth can be very sensitive to those sizes: making one residue 7% smaller cut one cycle's a hundredfold, and giving fragments that differ only in H their own sizes, in place of one, moved some onsets by over 200 K, in several functionals alike. The model also assumes that H crowds only H, that bare metal atoms crowd only each other, that a co-reactant's own O, N, halogen, Si, B, Al or Zn species crowd only each other (but for O beside a halide or oxide precursor), and that all the rest crowd each other. In DFT's layers those groups do crowd each other. The assumption stands in for a real layer's defects and for reactions on top of it, so the groups' amounts can add up to more than a real face holds. One further run has a single group. Where a layer was calculated in two cells, and its lone fragment binds more strongly in the wider one than in the narrower, that gain is left out, as is any smaller repulsion."}, "checks_against_measurements": ["This model missed our pass mark against published processes (70% of each outcome right, and temperatures within 50 K, better than guessing their median and 75% in order). So did an earlier version, whose cases guided its changes. It ran at its own doses, on flat faces, and is fitted to no case, but wasn't built blind to any. Growth counted, self-limited or not, at any temperature that the paper tried, unless one foreign solid stayed favoured. The figures are rev-vdW-DF2's. Its new cases are too few for a pass. Of 6 processes that grew the metal, it grew it in 3, but all of those are just old cases with one more dose. In 6 that grew an oxide or a nitride, it grew no metal, but nothing else either. For 7 precursors, its temperatures of decomposition were a mean 219 K from the published ones (42% of the absolute temperature; +162 K with its sign), or 120 K (23%; +40 K) if their carbon can become graphite, against 85 K for guessing their median. Many of the published ones are only upper bounds, and one is disputed. On the old cases, which are no test of the changes, it grew the metal in 19 of the 24 that did (RPBE in 4, and rev-vdW-DF2 in 2 if every adsorbate crowds every other), and wrongly in 3 of the 11 that didn't. It was off by 78 K (16%; +58 K) in 18 lowest reported temperatures of growth, against 47 K for guessing, and by 267 K (50%; +255 K) in 8 of decomposition, or 126 K (24%; +37 K) with graphite, against 86 K. Temperatures outside 50 to 650 °C count as those ends, and without graphite 9 of the 15 precursors didn't decompose below 650 °C. Most of the processes that grew the metal burn the ligands of Ru, Rh or Ir, and none confirms the model's growth from a chloride, or of a silicide or an aluminide.", "The model also missed our pass mark on published processes for Co, Cu, Ni, Pt, W and four nitrides, with no silicide or aluminide among them. They were listed beforehand, but the model was then changed after runs on closely related cycles, and a few weren't calculated. In rev-vdW-DF2 it grew the metal in 13 of 15 that did (7 if every adsorbate crowds every other, and 4 in RPBE), though two of those were only a Cu precursor's own decomposition. The count stayed at 13 until more of nitrogen's steps were added, which made it 14, but that came after these results had been seen, so the gain is no test. It grew the metal in just 2 of 12 more that had been set aside as poorer tests. It grew a conducting nitride in 2 of 10 that did, and only from 450 °C. Of 28 that gave an oxide, another nitride or nothing, it wrongly grew the conductor in 11 (4 with that crowding), and nothing in 14. With O₂ or O₃ as the only co-reactant, all 12 processes of Co, Cu, Ni and W really gave oxides, but it gave the metal in 7. It was off by a mean 122 K (23% of the absolute temperature; +89 K with its sign) in 11 lowest reported temperatures of growth, most of all on the nitrides, against 79 K for guessing their median. In 11 temperatures of decomposition, many only bounds and none on Cu or Ni, it was off by 264 K (51%; +264 K), or 135 K (26%; +84 K) with graphite, against 66 K. Those figures count as 650 °C the 2 that didn't grow below that, and the 7 that didn't decompose (1 with graphite).", "Against the tabulated enthalpies of 26 whole reactions of 12 precursors (halides, carbonyls and RuO₄), for each molecule of precursor, the mean absolute error was 1.57 eV (47% of the mean size) in rev-vdW-DF2, 1.59 (47%) in r²SCAN+rVV10, 1.94 (57%) in optB88-vdW and 1.76 (52%) in RPBE. Every one was too far uphill in every method, so the methods' spread doesn't show this error. VASP repeated three of them in all but RPBE, and was a further 0.05 to 0.36 eV uphill (2% to 13% of the error). In rev-vdW-DF2, 93 differences between them of over 0.3 eV (5.1 on average) were 15% off, and 95% had the right sign. So rev-vdW-DF2 missed our pass mark (0.5 eV and 15%). For 3 that burn two precursors' ligands, the mean absolute error was 5.53 eV (8.9% of the mean size) in rev-vdW-DF2, 4.46 (7.1%) in r²SCAN+rVV10, 5.67 (9.1%) in optB88-vdW and 4.88 (7.8%) in RPBE. So rev-vdW-DF2 missed our pass mark (the same).", "Against 15 barriers of small molecules on Ru, Rh, Ir and NiAl, derived from measurements (three are those of functionals that match molecular beams, one of them RPBE), the mean absolute error was 0.41 eV (46% of the mean size) in rev-vdW-DF2, 0.50 (55%) in r²SCAN+rVV10, 0.35 (39%) in optB88-vdW and 0.16 (18%) in RPBE. On average rev-vdW-DF2 put the 7 from the gas 0.56 eV (77%) too low, the 5 splittings on the surface 0.29 eV (31%) too low and the 3 recombinations 0.28 eV (22%) too high. In rev-vdW-DF2, 29 differences between them of over 0.2 eV (0.87 on average) were 58% off, and 86% had the right sign. So rev-vdW-DF2 missed our pass mark (0.2 eV and 25%, with differences under 50% off and 85% right in sign). RPBE met it. Trends between faces are barely tested. No measured case had a halogen, a precursor or a large ligand, or was on Mo or a silicide.", "Against 9 binding energies of H, O and small molecules on Ru, Rh and Ir, derived from measurements, the mean absolute error was 0.33 eV (29% of the mean size) in rev-vdW-DF2, 0.49 (43%) in r²SCAN+rVV10, 0.33 (29%) in optB88-vdW and 0.29 (25%) in RPBE. In rev-vdW-DF2, all of them were too strong. RPBE's error is mostly that of NH₃ and two alkanes, which it binds too weakly or not at all. In rev-vdW-DF2, 7 differences between them of over 0.2 eV (0.61 on average) were 25% off, and 100% had the right sign. So rev-vdW-DF2 missed our pass mark (0.2 eV and 25%, with differences under 50% off and 85% right in sign). Trends between faces are barely tested. No measured case had a halogen, a precursor or a large ligand, or was on Mo or a compound."], "this_network": {"fragments": 120, "steps": {"with a saddle": 174, "with no saddle on their lowest proposed path": 3, "with an estimated top": 8, "dropped, since a fragment of theirs falls apart by itself": 1, "left out for want of a value": 1}, "layers": 17, "left_out": ["Zr(MeCp)* → Zr* + (MeCp)*"]}, "how_steps_are_given": "Each functional's list is the reaction energy and the barrier (electronic, in eV), and log10 of the rate constant per second at 200, 300 and 400 °C. All are for the bare face, and count from reactants that lie apart, so crowding changes them. A rate is the constant times each reactant's coverage, and a landing's is for one site at its dose's pressure. The bonds and the prefactor are rev-vdW-DF2's, and the prefactor goes with the electronic barrier at 300 °C. The lists of fastest steps rank only scissions, chosen transfers and desorption, and not additions or most other reverse steps, which may be faster.", "cycle": {"simulation": "rev-vdW-DF2's at 400 °C", "outcome": "etching, with solid ZrO2 favoured", "route": "A closed route for one unit of film, which doesn't run at any useful rate. It's pieced together from the commonest steps in any of that simulation's cycles, with a preference for taking up a co-reactant and for ordinary by-products.", "net": {"reaction": "Zr(CH3O)(MeCp)2(CH3)(g) + 2 SiHCl3(g) + H2(g) → ZrSi2(s) + MeCpH(g) + cyclo[C(CH2)CHCHCHCH](g) + 1/2 C2H4(g) + HCHO(g) + 6 HCl(g)", "electronic energy, and free energy at 200, 300 and 400 °C with each gas at 1 bar, in eV": {"rev-vdW-DF2": [9.04, 4.87, 4.09, 3.32], "r²SCAN+rVV10": [10.03, 5.85, 5.08, 4.31], "optB88-vdW": [9.58, 5.41, 4.63, 3.86], "RPBE": [7.98, 3.8, 3.03, 2.26]}, "agreement": "The functionals agree on the sign at 300 °C, where they differ by up to 2.05 eV, or 49% of its mean size."}, "doses": [{"dose": "Zr(CH3O)(MeCp)2(CH3)", "sum": "ZrSi2(s) + Zr(CH3O)(MeCp)2(CH3)(g) → 2 ZrSi(s) + MeCpH(g) + cyclo[C(CH2)CHCHCHCH](g) + HCHO(g) + 1/3 CCC* + 2 H2(g)", "steps": [{"step": "Zr(CH3O)(MeCp)2(CH3)(g) → Zr(CH3O)(MeCp)2(CH3)*", "rev-vdW-DF2": [-1.42, 0.0, 3.7, 3.6, 3.6], "r²SCAN+rVV10": [-1.62, 0.0, 3.7, 3.6, 3.6], "optB88-vdW": [-1.5, 0.0, 3.7, 3.6, 3.6], "RPBE": [0.06, 0.06, -4.2, -3.9, -3.6]}, {"step": "Zr(CH3O)(MeCp)2(CH3)* → Zr(CH3O)(MeCp)2* + CH3*", "note": "Its top isn't a converged saddle, but is held where a learned potential's was.", "rev-vdW-DF2": [-1.16, 0.29, 10.9, 11.4, 11.8], "r²SCAN+rVV10": [-1.2, 0.37, 10.1, 10.7, 11.2], "optB88-vdW": [-1.1, 0.25, 11.3, 11.8, 12.1], "RPBE": [-0.54, 0.01, 13.0, 13.1, 13.1], "log10_prefactor": 14.0}, {"step": "Zr(CH3O)(MeCp)2* → Zr(CH3O)(MeCp)* + (MeCp)*", "rev-vdW-DF2": [-0.62, 1.13, 1.7, 3.7, 5.1], "r²SCAN+rVV10": [-0.62, 1.19, 1.1, 3.2, 4.6], "optB88-vdW": [-0.52, 1.13, 1.7, 3.7, 5.1], "RPBE": [-0.44, 1.3, -0.1, 2.2, 3.8], "bonds_at_the_saddle": "Zr–C 2.61 Å", "log10_prefactor": 13.6}, {"step": "Zr(CH3O)(MeCp)* → Zr(MeCp)* + CH3O*", "rev-vdW-DF2": [-0.3, 0.69, 5.9, 7.2, 8.1], "r²SCAN+rVV10": [-0.36, 0.7, 5.8, 7.1, 8.0], "optB88-vdW": [-0.28, 0.69, 6.0, 7.2, 8.1], "RPBE": [-0.42, 0.45, 8.6, 9.4, 10.0], "bonds_at_the_saddle": "Zr–O 2.96 Å", "log10_prefactor": 13.3}, {"step": "Zr(MeCp)* → Zr(cyclo[C(CH2)CHCHCHCH])* + H*", "rev-vdW-DF2": [-0.11, 1.21, 1.3, 3.3, 4.7], "r²SCAN+rVV10": [-0.2, 1.31, 0.3, 2.4, 3.9], "optB88-vdW": [-0.06, 1.27, 0.7, 2.8, 4.3], "RPBE": [0.04, 1.4, -0.8, 1.6, 3.2], "bonds_at_the_saddle": "C–H 1.86 Å", "log10_prefactor": 13.9}, {"step": "Zr(cyclo[C(CH2)CHCHCHCH])* → Zr* + cyclo[C(CH2)CHCHCHCH]*", "rev-vdW-DF2": [1.51, 2.4, -11.8, -7.5, -4.4], "r²SCAN+rVV10": [1.54, 2.57, -13.7, -9.0, -5.7], "optB88-vdW": [1.56, 2.4, -11.9, -7.5, -4.4], "RPBE": [1.79, 2.68, -14.8, -9.9, -6.5], "bonds_at_the_saddle": "Zr–C 2.87 Å", "log10_prefactor": 13.6}, {"step": "cyclo[C(CH2)CHCHCHCH]* → cyclo[C(CH2)CHCHCHCH](g)", "rev-vdW-DF2": [2.32, 2.32, -6.4, -2.2, 0.8], "r²SCAN+rVV10": [2.6, 2.6, -9.3, -4.6, -1.3], "optB88-vdW": [2.25, 2.25, -5.7, -1.6, 1.3], "RPBE": [1.07, 1.07, 6.9, 8.8, 10.1], "log10_prefactor": 18.2}, {"step": "CH3O* → HCHO* + H*", "rev-vdW-DF2": [0.39, 1.63, -3.5, -0.8, 1.1], "r²SCAN+rVV10": [0.4, 1.74, -4.7, -1.7, 0.3], "optB88-vdW": [0.4, 1.7, -4.3, -1.4, 0.6], "RPBE": [0.45, 1.81, -5.4, -2.3, -0.2], "bonds_at_the_saddle": "C–H 1.76 Å", "log10_prefactor": 13.5}, {"step": "HCHO* → HCHO(g)", "rev-vdW-DF2": [1.9, 1.9, -2.2, 1.1, 3.4], "r²SCAN+rVV10": [2.05, 2.05, -3.8, -0.2, 2.3], "optB88-vdW": [1.92, 1.92, -2.5, 0.9, 3.3], "RPBE": [1.25, 1.25, 4.7, 6.8, 8.3], "log10_prefactor": 17.8}, {"step": "CH3* → CH2* + H*", "rev-vdW-DF2": [0.31, 1.05, 3.0, 4.7, 5.9], "r²SCAN+rVV10": [0.3, 1.15, 2.0, 3.9, 5.2], "optB88-vdW": [0.3, 1.08, 2.7, 4.5, 5.7], "RPBE": [0.39, 1.14, 2.1, 4.0, 5.3], "bonds_at_the_saddle": "C–H 1.79 Å", "log10_prefactor": 14.0}, {"step": "CH2* → CH* + H*", "rev-vdW-DF2": [-0.38, 0.76, 6.0, 7.2, 8.0], "r²SCAN+rVV10": [-0.44, 4.7, 6.1, 7.1], "optB88-vdW": [-0.32, 0.83, 5.2, 6.6, 7.5], "RPBE": [-0.29, 4.7, 6.1, 7.1], "bonds_at_the_saddle": "C–H 1.63 Å", "log10_prefactor": 13.9}, {"step": "CH* → C* + H*", "times": "2/3", "rev-vdW-DF2": [0.1, 1.62, -3.0, -0.1, 1.9], "r²SCAN+rVV10": [0.07, 1.73, -4.1, -1.1, 1.0], "optB88-vdW": [0.06, 1.6, -2.8, 0.0, 2.0], "RPBE": [0.19, 1.65, -3.4, -0.5, 1.6], "bonds_at_the_saddle": "C–H 1.68 Å", "log10_prefactor": 14.1}, {"step": "CH* + C* → CHC*", "times": "1/3", "rev-vdW-DF2": [0.7, 1.85, -6.5, -3.1, -0.7], "r²SCAN+rVV10": [0.84, 2.13, -9.5, -5.6, -2.8], "optB88-vdW": [0.69, 1.83, -6.3, -2.9, -0.5], "RPBE": [0.7, 1.91, -7.1, -3.6, -1.1], "bonds_at_the_saddle": "C–C 2.25 Å", "log10_prefactor": 13.2}, {"step": "CHC* → C2* + H*", "times": "1/3", "rev-vdW-DF2": [-0.05, 1.24, 1.3, 3.4, 4.9], "r²SCAN+rVV10": [-0.19, 1.27, 1.0, 3.1, 4.7], "optB88-vdW": [-0.07, 1.27, 1.1, 3.2, 4.7], "RPBE": [0.05, 1.32, 0.4, 2.7, 4.3], "bonds_at_the_saddle": "C–H 1.63 Å", "log10_prefactor": 14.3}, {"step": "(MeCp)* + H* → MeCpH*", "rev-vdW-DF2": [0.14, 0.91, 3.7, 5.3, 6.4], "r²SCAN+rVV10": [0.12, 0.97, 3.1, 4.8, 6.0], "optB88-vdW": [0.18, 0.97, 3.1, 4.8, 6.0], "RPBE": [0.29, 0.93, 3.5, 5.1, 6.3], "bonds_at_the_saddle": "C–H 1.46 Å", "log10_prefactor": 13.3}, {"step": "MeCpH* → MeCpH(g)", "rev-vdW-DF2": [1.5, 1.5, 3.3, 6.0, 7.8], "r²SCAN+rVV10": [1.71, 1.71, 1.1, 4.1, 6.2], "optB88-vdW": [1.47, 1.47, 3.7, 6.3, 8.1], "RPBE": [0.06, 0.06, 13.0, 13.1, 13.1], "log10_prefactor": 19.2}, {"step": "C2* + C* → CCC*", "times": "1/3", "rev-vdW-DF2": [0.04, 1.43, -2.0, 0.6, 2.4], "r²SCAN+rVV10": [0.2, 1.71, -5.0, -1.9, 0.3], "optB88-vdW": [0.09, 1.43, -2.1, 0.5, 2.4], "RPBE": [-0.04, 1.44, -2.2, 0.5, 2.3], "bonds_at_the_saddle": "C–C 1.91 Å", "log10_prefactor": 13.1}, {"step": "2 H* → H2*", "times": "2", "rev-vdW-DF2": [0.97, 1.3, 0.1, 2.5, 4.1], "r²SCAN+rVV10": [1.15, 1.46, -1.6, 1.0, 2.9], "optB88-vdW": [0.96, 1.33, -0.2, 2.1, 3.8], "RPBE": [0.93, 1.29, 0.2, 2.5, 4.1], "bonds_at_the_saddle": "H–H 1.20 Å", "log10_prefactor": 13.8}, {"step": "H2* → H2(g)", "times": "2", "rev-vdW-DF2": [0.14, 0.14, 13.0, 13.1, 13.1], "r²SCAN+rVV10": [0.17, 0.17, 13.0, 13.1, 13.1], "optB88-vdW": [0.11, 0.11, 13.0, 13.1, 13.1], "RPBE": [-0.06, 0.0, 13.0, 13.1, 13.1], "log10_prefactor": 14.3}, {"step": "Zr* → Zr(s)", "reaction_energy_eV": {"rev-vdW-DF2": 0.42, "r²SCAN+rVV10": 0.54, "optB88-vdW": 0.37, "RPBE": 0.44}}, {"step": "ZrSi2(s) → ZrSi(s) + Si*", "reaction_energy_eV": {"rev-vdW-DF2": -0.1, "r²SCAN+rVV10": -0.19, "optB88-vdW": -0.13, "RPBE": -0.17}}, {"step": "Zr(s) + Si* → ZrSi(s)", "reaction_energy_eV": {"rev-vdW-DF2": -1.66, "r²SCAN+rVV10": -1.79, "optB88-vdW": -1.59, "RPBE": -1.61}}]}, {"dose": "SiHCl3", "sum": "2 ZrSi(s) + 2 SiHCl3(g) → 2 ZrSi2(s) + 2 HCl(g) + 4 Cl*", "steps": [{"step": "SiHCl3(g) → SiHCl3*", "times": "2", "rev-vdW-DF2": [-0.39, 0.0, 4.8, 4.8, 4.7], "r²SCAN+rVV10": [-0.39, 0.0, 4.8, 4.8, 4.8], "optB88-vdW": [-0.47, 0.0, 4.8, 4.8, 4.8], "RPBE": [0.29, 0.29, -1.7, -1.0, -0.4]}, {"step": "SiHCl3* → SiCl3* + H*", "times": "2", "rev-vdW-DF2": [-1.28, 0.14, 10.7, 10.9, 11.1], "r²SCAN+rVV10": [-1.43, 0.2, 10.1, 10.4, 10.6], "optB88-vdW": [-1.21, 0.2, 10.0, 10.4, 10.6], "RPBE": [-0.96, 0.38, 8.1, 8.8, 9.3], "bonds_at_the_saddle": "Si–H 1.60 Å", "log10_prefactor": 12.2}, {"step": "SiCl3* → SiCl2* + Cl*", "times": "2", "rev-vdW-DF2": [-0.67, 0.3, 9.2, 9.7, 10.1], "r²SCAN+rVV10": [-0.72, 0.5, 7.1, 8.0, 8.6], "optB88-vdW": [-0.58, 0.37, 8.4, 9.1, 9.6], "RPBE": [-0.63, 0.5, 7.1, 8.0, 8.6], "bonds_at_the_saddle": "Cl–Si 2.75 Å", "log10_prefactor": 12.4}, {"step": "SiCl2* → SiCl* + Cl*", "times": "2", "rev-vdW-DF2": [-0.87, 0.21, 10.0, 10.4, 10.7], "r²SCAN+rVV10": [-0.89, 0.34, 8.7, 9.3, 9.8], "optB88-vdW": [-0.77, 0.26, 9.5, 10.0, 10.3], "RPBE": [-0.78, 0.3, 9.1, 9.6, 10.0], "bonds_at_the_saddle": "Si–Cl 2.30 Å", "log10_prefactor": 12.3}, {"step": "SiCl* → Cl* + Si*", "times": "2", "rev-vdW-DF2": [-0.39, 0.64, 5.8, 7.0, 7.8], "r²SCAN+rVV10": [-0.43, 0.83, 3.8, 5.3, 6.4], "optB88-vdW": [-0.43, 0.59, 6.3, 7.4, 8.2], "RPBE": [-0.15, 0.93, 2.7, 4.4, 5.6], "bonds_at_the_saddle": "Si–Cl 2.58 Å", "log10_prefactor": 12.6}, {"step": "ZrSi(s) + Si* → ZrSi2(s)", "times": "2", "reaction_energy_eV": {"rev-vdW-DF2": 0.1, "r²SCAN+rVV10": 0.19, "optB88-vdW": 0.13, "RPBE": 0.17}}, {"step": "Cl* + H* → HCl*", "times": "2", "rev-vdW-DF2": [2.0, 2.05, -7.4, -3.5, -0.8], "r²SCAN+rVV10": [2.19, 2.24, -9.5, -5.3, -2.3], "optB88-vdW": [1.99, 2.03, -7.3, -3.4, -0.7], "RPBE": [1.85, 1.85, -5.8, -2.2, 0.3], "bonds_at_the_saddle": "Cl–H 1.30 Å", "log10_prefactor": 14.5}, {"step": "HCl* → HCl(g)", "times": "2", "rev-vdW-DF2": [0.23, 0.23, 12.6, 12.9, 13.1], "r²SCAN+rVV10": [0.24, 0.24, 12.5, 12.8, 13.0], "optB88-vdW": [0.25, 0.25, 12.5, 12.8, 13.0], "RPBE": [-0.18, 0.0, 13.0, 13.1, 13.1], "log10_prefactor": 15.0}]}, {"dose": "H2", "sum": "1/3 CCC* + 3 H2(g) + 4 Cl* → 1/2 C2H4(g) + 4 HCl(g)", "steps": [{"step": "CCC* → C2* + C*", "times": "1/3", "rev-vdW-DF2": [-0.04, 1.38, -1.0, 1.5, 3.3], "r²SCAN+rVV10": [-0.2, 1.51, -2.3, 0.4, 2.3], "optB88-vdW": [-0.09, 1.35, -0.6, 1.8, 3.5], "RPBE": [0.04, 1.48, -2.0, 0.7, 2.6], "bonds_at_the_saddle": "C–C 1.91 Å", "log10_prefactor": 13.7}, {"step": "H2(g) → H2*", "times": "3", "rev-vdW-DF2": [-0.14, 0.0, 4.8, 4.7, 4.7], "r²SCAN+rVV10": [-0.17, 0.0, 5.1, 5.0, 4.9], "optB88-vdW": [-0.11, 0.0, 4.4, 4.4, 4.5], "RPBE": [0.06, 0.06, 2.6, 2.9, 3.2]}, {"step": "H2* → 2 H*", "times": "3", "rev-vdW-DF2": [-0.97, 0.32, 10.5, 10.9, 11.2], "r²SCAN+rVV10": [-1.15, 0.31, 10.7, 11.1, 11.3], "optB88-vdW": [-0.96, 0.37, 10.1, 10.5, 10.9], "RPBE": [-0.93, 0.36, 10.1, 10.6, 10.9], "bonds_at_the_saddle": "H–H 1.20 Å", "log10_prefactor": 13.8}, {"step": "C2* + H* → CHC*", "times": "1/3", "rev-vdW-DF2": [0.05, 1.29, -0.3, 2.0, 3.6], "r²SCAN+rVV10": [0.19, 1.46, -2.1, 0.6, 2.4], "optB88-vdW": [0.07, 1.34, -0.8, 1.6, 3.3], "RPBE": [-0.05, 1.27, -0.1, 2.2, 3.8], "bonds_at_the_saddle": "C–H 1.63 Å", "log10_prefactor": 13.4}, {"step": "CHC* + H* → C2H2*", "times": "1/3", "rev-vdW-DF2": [-0.2, 0.66, 6.2, 7.4, 8.2], "r²SCAN+rVV10": [-0.22, 0.8, 4.8, 6.2, 7.2], "optB88-vdW": [-0.19, 0.73, 5.4, 6.7, 7.7], "RPBE": [-0.35, 0.64, 6.4, 7.5, 8.3], "bonds_at_the_saddle": "C–H 1.53 Å", "log10_prefactor": 13.2}, {"step": "C2H2* + H* → CH2CH*", "times": "1/3", "rev-vdW-DF2": [-0.07, 0.8, 5.0, 6.4, 7.4], "r²SCAN+rVV10": [0.02, 0.98, 3.1, 4.9, 6.1], "optB88-vdW": [-0.11, 0.84, 4.6, 6.1, 7.1], "RPBE": [-0.15, 0.86, 4.4, 5.9, 7.0], "bonds_at_the_saddle": "C–H 1.58 Å", "log10_prefactor": 13.5}, {"step": "CH2CH* → CH2* + CH*", "times": "1/3", "rev-vdW-DF2": [-0.15, 0.94, 3.8, 5.4, 6.5], "r²SCAN+rVV10": [-0.27, 1.0, 3.0, 4.8, 6.0], "optB88-vdW": [-0.13, 0.96, 3.5, 5.2, 6.3], "RPBE": [-0.1, 1.06, 2.4, 4.3, 5.6], "bonds_at_the_saddle": "C–C 2.12 Å", "log10_prefactor": 13.6}, {"step": "Cl* + H* → HCl*", "times": "4", "values": "as above"}, {"step": "HCl* → HCl(g)", "times": "4", "values": "as above"}, {"step": "C* + H* → CH*", "times": "1/3", "rev-vdW-DF2": [-0.1, 1.52, -2.8, 0.0, 2.0], "r²SCAN+rVV10": [-0.07, 1.66, -4.2, -1.2, 1.0], "optB88-vdW": [-0.06, 1.54, -3.0, -0.1, 1.8], "RPBE": [-0.19, 1.47, -2.2, 0.5, 2.4], "bonds_at_the_saddle": "C–H 1.68 Å", "log10_prefactor": 13.4}, {"step": "CH* + H* → CH2*", "times": "2/3", "rev-vdW-DF2": [0.38, 1.14, 1.2, 3.3, 4.8], "r²SCAN+rVV10": [0.44, 1.33, -0.8, 1.6, 3.4], "optB88-vdW": [0.32, 1.15, 1.1, 3.2, 4.7], "RPBE": [0.29, 1.17, 0.9, 3.0, 4.5], "bonds_at_the_saddle": "C–H 1.63 Å", "log10_prefactor": 13.3}, {"step": "2 CH2* → C2H4*", "times": "1/2", "rev-vdW-DF2": [0.09, 0.79, 3.7, 5.2, 6.3], "r²SCAN+rVV10": [0.14, 0.91, 2.4, 4.1, 5.3], "optB88-vdW": [0.16, 0.86, 2.9, 4.5, 5.7], "RPBE": [0.08, 0.9, 2.5, 4.2, 5.4], "bonds_at_the_saddle": "C–C 2.06 Å", "log10_prefactor": 12.1}, {"step": "C2H4* → C2H4(g)", "times": "1/2", "rev-vdW-DF2": [1.25, 1.25, 4.0, 6.3, 7.8], "r²SCAN+rVV10": [1.45, 1.45, 1.9, 4.5, 6.3], "optB88-vdW": [1.18, 1.18, 4.9, 7.0, 8.4], "RPBE": [0.53, 0.53, 11.8, 12.7, 13.1], "log10_prefactor": 17.3}]}]}, "competing_reactions": {"fastest_steps_of_each_reactant_and_ligand": {"Zr(CH3O)(MeCp)2(CH3)*": [{"step": "Zr(CH3O)(MeCp)2(CH3)* → Zr(CH3O)(MeCp)2* + CH3*", "values": "as above"}, {"step": "Zr(CH3O)(MeCp)2(CH3)* → Zr(CH3O)(MeCp)2(CH2)* + H*", "rev-vdW-DF2": [-0.82, 0.75, 6.5, 7.6, 8.5], "r²SCAN+rVV10": [-0.86, 0.85, 5.4, 6.8, 7.7], "optB88-vdW": [-0.86, 0.77, 6.3, 7.4, 8.3], "RPBE": [-0.5, 1.01, 3.7, 5.3, 6.5], "bonds_at_the_saddle": "C–H 1.57 Å", "log10_prefactor": 14.2}, {"step": "Zr(CH3O)(MeCp)2(CH3)* → Zr(CH3O)(MeCp)2(CH3)(g)", "rev-vdW-DF2": [1.42, 1.42, 5.2, 7.6, 9.3], "r²SCAN+rVV10": [1.62, 1.62, 3.0, 5.8, 7.8], "optB88-vdW": [1.5, 1.5, 4.3, 6.9, 8.7], "RPBE": [-0.06, 0.0, 13.0, 13.1, 13.1], "log10_prefactor": 20.1}], "SiHCl3*": [{"step": "SiHCl3* → SiHCl3(g)", "rev-vdW-DF2": [0.39, 0.39, 12.3, 12.9, 13.1], "r²SCAN+rVV10": [0.39, 0.39, 12.2, 12.8, 13.1], "optB88-vdW": [0.47, 0.47, 11.4, 12.1, 12.6], "RPBE": [-0.29, 0.0, 13.0, 13.1, 13.1], "log10_prefactor": 16.2}, {"step": "SiHCl3* → SiCl3* + H*", "values": "as above"}, {"step": "SiHCl3* → SiHCl2* + Cl*", "rev-vdW-DF2": [-1.59, 0.3, 9.0, 9.5, 9.9], "r²SCAN+rVV10": [-1.7, 0.34, 8.5, 9.1, 9.6], "optB88-vdW": [-1.49, 0.35, 8.4, 9.1, 9.5], "RPBE": [-1.22, 0.54, 6.4, 7.4, 8.1], "bonds_at_the_saddle": "Si–Cl 2.09 Å", "log10_prefactor": 12.1}], "H2*": [{"step": "H2* → H2(g)", "values": "as above"}, {"step": "H2* → 2 H*", "values": "as above"}], "CH3*": [{"step": "CH3* → CH2* + H*", "values": "as above"}, {"step": "CH3* → CH3(g)", "rev-vdW-DF2": [2.82, 2.82, -12.3, -7.3, -3.8], "r²SCAN+rVV10": [2.79, 2.79, -12.0, -7.1, -3.6], "optB88-vdW": [2.76, 2.76, -11.7, -6.8, -3.4], "RPBE": [2.29, 2.29, -6.7, -2.7, 0.1], "log10_prefactor": 17.5}], "(MeCp)*": [{"step": "(MeCp)* → cyclo[C(CH2)CHCHCHCH]* + H*", "rev-vdW-DF2": [-0.42, 1.03, 2.6, 4.3, 5.4], "r²SCAN+rVV10": [-0.56, 1.1, 1.9, 3.7, 5.0], "optB88-vdW": [-0.36, 1.11, 1.9, 3.6, 4.9], "RPBE": [-0.27, 1.31, -0.3, 1.9, 3.4], "bonds_at_the_saddle": "C–H 1.68 Å", "log10_prefactor": 13.3}], "CH3O*": [{"step": "CH3O* → CH3* + O*", "rev-vdW-DF2": [-1.37, 1.55, -2.5, 0.3, 2.2], "r²SCAN+rVV10": [-1.42, 1.79, -5.0, -1.8, 0.4], "optB88-vdW": [-1.4, 1.49, -1.8, 0.8, 2.7], "RPBE": [-1.23, 1.59, -2.9, -0.1, 1.9], "bonds_at_the_saddle": "C–O 2.04 Å", "log10_prefactor": 13.9}, {"step": "CH3O* → HCHO* + H*", "values": "as above"}]}, "the_precursor_alone": {"about": "One dose and purge of the precursor on the clean face at 400 °C, in rev-vdW-DF2's simulation.", "gases_given_off_less_taken_up_per_nm2": {"H2(g)": 5.7, "Zr(CH3O)(MeCp)2(CH3)(g)": -1.3, "MeCpH(g)": 0.52, "cyclo[C(CH2)CHCHCHCH](g)": 0.021, "HCHO(g)": 0.011}, "left_on_each_nm2": {"Si*": 5.0, "Zr(cyclo[C(CH2)CHCHCHCH])*": 1.3, "O*": 1.3, "CCC*": 0.86, "cyclo[C(CH)CCHCHCH]*": 0.54, "cyclo[CCCHCHCH]*": 0.27}, "one_of_its_routes": "Zr(CH3O)(MeCp)2(CH3)(g) → Zr(cyclo[C(CH2)CHCHCHCH])* + MeCpH(g) + 2/3 CCC* + 3 H2(g) + O*", "steps": [{"step": "Zr(CH3O)(MeCp)2(CH3)(g) → Zr(CH3O)(MeCp)2(CH3)*", "values": "as above"}, {"step": "Zr(CH3O)(MeCp)2(CH3)* → Zr(CH3O)(MeCp)2* + CH3*", "values": "as above"}, {"step": "Zr(CH3O)(MeCp)2* → Zr(MeCp)2* + CH3O*", "note": "Its lowest proposed path had no saddle. Any further barrier is the height of a pose on that path over the lowest one.", "rev-vdW-DF2": [-0.6, 3.4, 5.0, 6.1], "r²SCAN+rVV10": [-0.65, 0.95, 2.7, 4.4, 5.6], "optB88-vdW": [-0.52, 0.9, 3.2, 4.8, 6.0], "RPBE": [-0.56, 1.05, 1.6, 3.5, 4.9], "log10_prefactor": 12.8}, {"step": "Zr(MeCp)2* → Zr(MeCp)* + (MeCp)*", "note": "Its top is the highest of several saddles.", "rev-vdW-DF2": [-0.33, 1.17, 1.1, 3.2, 4.7], "r²SCAN+rVV10": [-0.33, 1.22, 0.6, 2.8, 4.3], "optB88-vdW": [-0.28, 1.14, 1.5, 3.5, 5.0], "RPBE": [-0.3, 1.18, 1.0, 3.1, 4.6], "bonds_at_the_saddle": "Zr–C 2.52 Å", "log10_prefactor": 13.5}, {"step": "Zr(MeCp)* → Zr(cyclo[C(CH2)CHCHCHCH])* + H*", "values": "as above"}, {"step": "CH3O* → CH3* + O*", "values": "as above"}, {"step": "CH3* → CH2* + H*", "times": "2", "values": "as above"}, {"step": "CH2* → CH* + H*", "times": "2", "values": "as above"}, {"step": "CH* → C* + H*", "times": "4/3", "values": "as above"}, {"step": "CH* + C* → CHC*", "times": "2/3", "values": "as above"}, {"step": "CHC* → C2* + H*", "times": "2/3", "values": "as above"}, {"step": "(MeCp)* + H* → MeCpH*", "values": "as above"}, {"step": "MeCpH* → MeCpH(g)", "values": "as above"}, {"step": "C2* + C* → CCC*", "times": "2/3", "values": "as above"}, {"step": "2 H* → H2*", "times": "3", "values": "as above"}, {"step": "H2* → H2(g)", "times": "3", "values": "as above"}]}, "by_thermodynamics": {"about": "Each reactant's most favourable overall reaction by itself or with the film, whatever its rate, among the calculated solids and this network's gases, by rev-vdW-DF2's free energy at 300 °C.", "Zr(CH3O)(MeCp)2(CH3)": {"reaction": "29/2 ZrSi2(s) + Zr(CH3O)(MeCp)2(CH3)(g) → 1/2 ZrO2(s) + 15 ZrSi(s) + 14 SiC(s) + 10 H2(g)", "electronic energy, and free energy at 200, 300 and 400 °C with each gas at 1 bar, in eV": {"rev-vdW-DF2": [-6.92, -12.7, -13.47, -14.23], "r²SCAN+rVV10": [-8.97, -14.75, -15.51, -16.28], "optB88-vdW": [-8.27, -14.05, -14.82, -15.59], "RPBE": [-3.07, -8.85, -9.62, -10.38]}, "agreement": "The functionals agree on the sign at 300 °C, where they differ by up to 5.89 eV, or 44% of its mean size."}, "SiHCl3": {"reaction": "3/4 ZrSi2(s) + SiHCl3(g) → 5/2 Si(s) + 3/4 ZrCl4(g) + 1/2 H2(g)", "electronic energy, and free energy at 200, 300 and 400 °C with each gas at 1 bar, in eV": {"rev-vdW-DF2": [-0.47, -0.63, -0.66, -0.7], "r²SCAN+rVV10": [-0.46, -0.63, -0.66, -0.69], "optB88-vdW": [-0.73, -0.9, -0.93, -0.96], "RPBE": [-0.57, -0.73, -0.76, -0.8]}, "agreement": "The functionals agree on the sign at 300 °C, where they differ by up to 0.27 eV, or 36% of its mean size."}, "H2": "none"}, "decomposition_in_the_gas": {"method": "Single points in Gaussian bases in our DFT code, on PBE0-D3(BJ) structures, for the single steps that a search with the learned potential OrbMol-v2 found likeliest. Saddles have transition-state theory's rates, and bonds that break without one a ceiling, from rejoining at every collision. The rates are for 10 Pa of the vapour in 100 Pa of N2, and are forward ones alone, so less is lost where the products rejoin. Surfaces, chains and routes of several steps aren't counted, and can be far faster. Against 5 measured rates of silanes' and aluminium alkyls' eliminations at high pressure, the rates were off by a mean factor of 18.1 in ωB97M-V, 19.8 in PBE0-D3(BJ) and 86.0 in r²SCAN-D4. As free-energy barriers, in ωB97M-V, 8 differences between them of over 0.2 eV (0.68 on average) were 29% off, and 100% had the right sign. So ωB97M-V missed our pass mark (tenfold, with differences under 50% off and 85% right in sign). No transition metal's rate was checked, nor the slowing at low pressure. These rates aren't in the simulation.", "Zr(CH3O)(MeCp)2(CH3)": {"fastest_at_400_°C": "Zr(CH3O)(MeCp)2(CH3) → Zr(HCHO)(MeCp)2 + CH4", "log10 of the calculated channels' forward rate per second at 200, 300 and 400 °C": {"ωB97M-V": [-4.4, -1.5, 0.6], "PBE0-D3(BJ)": [-2.4, 0.2, 2.0], "r²SCAN-D4": [-1.9, 0.6, 2.4], "ωB97M(2)": [-3.8, -0.9, 1.0]}}, "SiHCl3": {"fastest_at_400_°C": "SiHCl3 → SiCl2 + HCl", "log10 of the calculated channels' forward rate per second at 200, 300 and 400 °C": {"ωB97M-V": [-18.0, -12.5, -8.6], "PBE0-D3(BJ)": [-16.2, -11.0, -7.4], "r²SCAN-D4": [-15.6, -10.5, -7.0], "ωB97M(2)": [-18.8, -13.1, -9.2], "CCSD(T)": [-18.4, -12.8, -8.9]}}, "H2": {"fastest_at_400_°C": "H2 → 2 H", "log10 of a ceiling on the calculated channels' forward rate per second at 200, 300 and 400 °C": {"ωB97M-V": [-39.8, -31.6, -25.8], "PBE0-D3(BJ)": [-38.0, -30.1, -24.5], "r²SCAN-D4": [-39.4, -31.3, -25.6], "ωB97M(2)": [-39.8, -31.6, -25.8], "CCSD(T)": [-40.2, -31.9, -26.1]}}}}, "simulated_growth": {"about": "Simulated every 25 °C. Growth is the metal's atoms a nm² in the last cycle, and counts from 0.15. It's unlimited, as in chemical vapour deposition, if it's over 30 or if a dose of the precursor by itself still deposits over a quarter as much after 200 to 1,900 s of it, on the shared steps, which lack any traps or routes that this cycle's add. That deposit may then still be changing, by tenfold or more. What one reactant deposits otherwise is named at about that share, and etching is a net loss of the metal. Such rates assume an endless supply of gas. Self-limited growth needn't be saturated, since the cycle may clear the residues that stop a reactant by itself. A window is where growth is self-limited, the metal's share of the deposit is within 9 at.% of the film's, the precursor doesn't go on depositing with its residues, and no foreign solid is named. One is named only if it's favoured at the end of every dose (in unlimited growth, of the precursor's), among the elements and the incomplete set of compounds, nearly all binary, that were calculated. The face also has to hold over one atom a nm² of each of its foreign elements, even if only in whole ligands, so a solid may be favoured within a window too. Of several, the one that gains most for each of its atoms is named, though another may be more stable. All four functionals put every checked deposition from a halide, a carbonyl or RuO4 too far uphill, by about half of its enthalpy's mean size, so a lack of growth, or etching, may be false even where they agree.", "doubt": "The precursor's carbon has no sink in the model's main runs, so any that stays shuts the face, and limits the growth by assumption. A lack of deposition by the precursor alone, or a window's upper end, is therefore no sign that it's stable. In the other limit, if its carbon can also become graphite with no barrier, which may be too easy, the precursor alone first goes on depositing at 500 °C in rev-vdW-DF2. Only bare C atoms and chains become graphite, so any other fragments can jam the face, and delay that by over 100 K. In rev-vdW-DF2 at 375 °C a dose converts or removes nearly all of the main solid in the one layer within reach, so with a deeper reach it might go on. Near or below the simulated amounts of Cl*, DFT's layers rebuild the face or react, so their saturation is unsure, and a real face may go on reacting.", "rev-vdW-DF2": {"outcomes": {"50 to 175 °C": "no growth of ZrSi2, with solid SiC favoured", "200 °C": "no growth of ZrSi2, with solid C favoured", "225 °C": "no growth of ZrSi2, with solid SiC favoured", "250 °C": "no growth of ZrSi2, with solid ZrC favoured", "275 °C": "no growth of ZrSi2, with solid ZrO2 favoured", "300 to 350 °C": "etching, with solid ZrO2 favoured", "375 °C": "etching, with solid ZrO2 favoured; a dose converts or removes nearly all of the main solid within reach, so the amounts may depend on that assumed depth", "400 to 575 °C": "etching, with solid ZrO2 favoured", "600 to 625 °C": "etching, with solid C favoured", "650 °C": "etching, with solid SiC favoured"}, "°C": [100, 150, 200, 250, 300, 350, 400], "Zr in a cycle": [0, 0, 0, -0.035, -0.15, -0.47, -1.2], "Si in a cycle": [0, 0, -0.036, -0.07, -0.31, -0.95, -2.3], "Zr from the precursor alone, with no sink for its carbon": [0, 0, 0, 0, 0, 0, 0], "Zr from the precursor alone, if its residues can form solids, and its carbon graphite, with no barrier": [0, 0, 0, 0, 0, 0, 0], "still_changing_in_the_last_cycle": "225 °C", "where_the_film_loses_almost_only_Si,_which_can't_last": "200 °C", "C left in broken ligands by its first dose": [1.3, 9.0, 14, 18, 18, 17, 16], "at_275_°C_where_the_cycles_give_no_growth": {"left_on_each_nm2": {"Cl*": 3.6, "Zr(cyclo[C(CH2)CHCHCHCH])*": 1.8, "O*": 1.3, "cyclo[CCCHCHCH]*": 1.0}}}, "r²SCAN+rVV10": {"outcomes": {"50 to 300 °C": "no growth of ZrSi2, with solid SiC favoured", "325 to 425 °C": "no growth of ZrSi2, with solid ZrO2 favoured", "450 to 650 °C": "etching, with solid ZrO2 favoured"}, "°C": [100, 150, 200, 250, 300, 350, 400], "Zr in a cycle": [0, 0, 0, 0, 0, -0.019, -0.076], "Si in a cycle": [0.012, 0, 0, 0, -0.028, -0.038, -0.15], "Zr from the precursor alone, with no sink for its carbon": [0, 0, 0, 0, 0, 0, 0], "Zr from the precursor alone, if its residues can form solids, and its carbon graphite, with no barrier": [0, 0, 0, 0, 0, 0, 0], "still_changing_in_the_last_cycle": "100 °C", "where_the_film_loses_almost_only_Si,_which_can't_last": "275 to 300 °C", "C left in broken ligands by its first dose": [1.5, 5.4, 16, 15, 16, 18, 17], "at_400_°C_where_the_cycles_give_no_growth": {"left_on_each_nm2": {"Si*": 4.3, "Zr(cyclo[C(CH2)CHCHCHCH])*": 2.1, "O*": 1.9, "Cl*": 1.2}}}, "optB88-vdW": {"outcomes": {"50 to 200 °C": "no growth of ZrSi2, with solid SiC favoured", "225 °C": "no growth of ZrSi2, with solid ZrC favoured", "250 to 275 °C": "no growth of ZrSi2, with solid ZrO2 favoured", "300 to 625 °C": "etching, with solid ZrO2 favoured", "650 °C": "etching, with solid SiC favoured"}, "°C": [100, 150, 200, 250, 300, 350, 400], "Zr in a cycle": [0, 0, 0, -0.046, -0.23, -0.61, -1.3], "Si in a cycle": [0, 0, -0.052, -0.093, -0.46, -1.2, -2.6], "Zr from the precursor alone, with no sink for its carbon": [0, 0, 0, 0, 0, 0, 0], "Zr from the precursor alone, if its residues can form solids, and its carbon graphite, with no barrier": [0, 0, 0, 0, 0, 0, 0], "still_changing_in_the_last_cycle": "225 °C", "where_the_film_loses_almost_only_Si,_which_can't_last": "175 to 200 °C", "C left in broken ligands by its first dose": [1.5, 8.6, 17, 20, 18, 16, 16], "at_275_°C_where_the_cycles_give_no_growth": {"left_on_each_nm2": {"Cl*": 3.3, "Zr(cyclo[C(CH2)CHCHCHCH])*": 2.1, "O*": 1.9, "cyclo[CCCHCHCH]*": 0.43}}}, "RPBE": {"outcomes": {"50 to 275 °C": "no growth of ZrSi2", "300 to 525 °C": "no growth of ZrSi2, with solid SiC favoured", "550 to 650 °C": "no growth of ZrSi2"}, "°C": [100, 150, 200, 250, 300, 350, 400], "Zr in a cycle": [0, 0, 0, 0, 0, 0, 0], "Si in a cycle": [0, 0, 0, 0, 0, 0, 0], "Zr from the precursor alone, with no sink for its carbon": [0, 0, 0, 0, 0, 0, 0], "Zr from the precursor alone, if its residues can form solids, and its carbon graphite, with no barrier": [0, 0, 0, 0, 0, 0, 0], "still_changing_in_the_last_cycle": "575 °C", "C left in broken ligands by its first dose": [0, 0, 0, 0.0093, 0.015, 0.02, 0.027], "at_400_°C_where_the_cycles_give_no_growth": {"left_on_each_nm2": {"Si*": 6.6, "C*": 0.38, "Zr(cyclo[C(CH2)CHCHCHCH])*": 0.2, "O*": 0.2}, "most_limiting_step": "The face is still slowly filling with C, of which the doses remove less than they bring."}}, "rev-vdW-DF2, if every adsorbate crowds every other": {"50 °C": "no growth of ZrSi2, with solid SiC favoured", "75 to 250 °C": "no growth of ZrSi2, with solid ZrO2 favoured", "275 to 375 °C": "no growth of ZrSi2, with solid C favoured", "400 to 650 °C": "no growth of ZrSi2, with solid ZrO2 favoured"}, "rev-vdW-DF2, if a metal atom can join or leave the film with one halogen, as at a kink": {"50 to 175 °C": "no growth of ZrSi2, with solid SiC favoured", "200 °C": "no growth of ZrSi2, with solid C favoured", "225 to 250 °C": "no growth of ZrSi2, with solid SiC favoured", "275 °C": "no growth of ZrSi2, with solid ZrO2 favoured", "300 to 550 °C": "etching, with solid ZrO2 favoured", "575 °C": "etching, with solid C favoured", "600 to 650 °C": "etching, with solid SiC favoured"}}, "one_simulated_cycle": {"about": "Cycle 100 of rev-vdW-DF2's simulation at 400 °C, on each nm². Only the largest amounts are given.", "doses": [{"dose": "Zr(CH3O)(MeCp)2(CH3)", "gases_given_off_less_taken_up": {"H2(g)": 0.013}, "left_after_its_purge": {"Si*": 6.5, "O*": 2.5, "Zr(cyclo[C(CH2)CHCHCHCH])*": 2.3}, "change_in_solids": {}}, {"dose": "SiHCl3", "gases_given_off_less_taken_up": {"SiCl2(g)": 12, "SiHCl3(g)": -9.7, "H2(g)": 4.8, "ZrCl4(g)": 1.1, "HCl(g)": 0.13}, "left_after_its_purge": {"Si*": 5.4, "O*": 2.5, "Zr(cyclo[C(CH2)CHCHCHCH])*": 2.3, "Cl*": 0.6}, "change_in_solids": {"ZrSi(s)": -0.99, "ZrSi2(s)": -0.093}}, {"dose": "H2", "gases_given_off_less_taken_up": {"HCl(g)": 0.23, "H2(g)": -0.13, "ZrCl4(g)": 0.089, "C2H4(g)": 0.01}, "left_after_its_purge": {"Si*": 6.5, "O*": 2.5, "Zr(cyclo[C(CH2)CHCHCHCH])*": 2.3}, "change_in_solids": {"ZrSi2(s)": -1.1, "ZrSi(s)": 0.98}}]}, "simulated_window_up_to_400_°C": {"rev-vdW-DF2": "none", "r²SCAN+rVV10": "none", "optB88-vdW": "none", "RPBE": "none", "agreement": "No functional has one.", "rev-vdW-DF2, if every adsorbate crowds every other": "none", "rev-vdW-DF2, if the steps whose tops weren't found have no barrier": "none", "rev-vdW-DF2, if a metal atom can join or leave the film with one halogen, as at a kink": "none"}}